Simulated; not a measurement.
{"formula": "KZr(HPO4)(PO4)", "space_group": "P2/c", "property": "elastic stiffness", "method": {"name": "r²SCAN, from the stresses under strains of about 1% with the atoms relaxed, at 0 K", "program": "dft", "known_error": "In our tests of r²SCAN on semiconductors and insulators without moments, the bulk modulus was typically 6% from the measured one (167 crystals), and the shear modulus 4%, mostly too high (57)."}, "notes": ["The constants are the independent ones, in Voigt's notation, with x along a and y in the plane of a and b.", "The first three moduli are a polycrystal's, as Hill's means of Reuss's and Voigt's bounds, and they give the sound speeds and the Debye temperature. The hydrostatic bulk modulus is a single crystal's, in the limit of zero pressure. The minimum conductivity is Cahill's estimate of what vibrations alone would carry in the same solid fully disordered, at high temperature, and isn't the crystal's.", "An elastically stable crystal can still have unstable vibrations.", "The remaining notes are on the crystal's structure and ground state.", "The gap in r²SCAN is typically 20 to 30% too narrow, by our tests."], "structure": {"cell": {"a": 9.278, "b": 5.382, "c": 16.589, "beta": 114.28}, "sites": [["K", "2e", 0, 0.0244, 0.25], ["K", "2f", 0.5, 0.9381, 0.25], ["Zr", "4g", 0.2527, 0.2256, 0.4982], ["H", "4g", 0.2528, 0.4634, 0.2425], ["P", "4g", 0.1627, 0.2733, 0.111], ["P", "4g", 0.3347, 0.2747, 0.8847], ["O", "4g", 0.0126, 0.2408, 0.4098], ["O", "4g", 0.1942, 0.4925, 0.5698], ["O", "4g", 0.2263, 0.0418, 0.0839], ["O", "4g", 0.254, 0.296, 0.7846], ["O", "4g", 0.2548, 0.2913, 0.2142], ["O", "4g", 0.2639, 0.0554, 0.9161], ["O", "4g", 0.3126, 0.4857, 0.4285], ["O", "4g", 0.4874, 0.2223, 0.5865]], "relaxed_in": "r²SCAN", "starting_structure": "a calculated one from the Materials Project"}, "values": {"bulk_modulus_GPa": 48.8, "shear_modulus_GPa": 25.6, "young_modulus_GPa": 65.4, "poisson_ratio": 0.28, "elastically_stable": true, "elastic_constants_GPa": {"C11": 101, "C12": 22.3, "C13": 28.1, "C22": 116, "C23": 31.4, "C33": 68.8, "C44": 29.5, "C55": 11.7, "C66": 37.5, "C15": 1.2, "C25": -10.7, "C35": -1.0, "C46": -10.5}, "density_g_per_cm3": 2.83, "hydrostatic_bulk_modulus_GPa": 47.6, "bulk_modulus_bounds_GPa": [47.6, 49.9], "shear_modulus_bounds_GPa": [21.9, 29.3], "universal_anisotropy_index": 1.8, "bulk_over_shear_modulus": 1.9, "young_moduli_along_x_y_z_GPa": [88.1, 91.3, 55.1], "linear_compressibilities_along_x_y_z_per_TPa": [5.95, 5.31, 9.76], "longitudinal_sound_speed_km_per_s": 5.42, "transverse_sound_speed_km_per_s": 3.01, "mean_sound_speed_km_per_s": 3.35, "debye_temperature_K": 409, "minimum_lattice_thermal_conductivity_W_per_m_K": 1.1}, "ground_state": {"method": "r²SCAN", "program": "dft", "energy_above_hull_meV_per_atom": 5, "magnetic_order": "none"}, "run_times": {"this_property": ["r²SCAN relaxation in a fixed cell for the elastic constants, 9 runs (52 atoms, 30 k-points): from 57 s to 3.2 min (both of those: 8 steps) on 16 vCPUs, summing to 18 min."]}}